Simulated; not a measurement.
{"formula": "Na2BeGeO4", "space_group": "P2_1/c", "property": "refractive index and optical absorption", "method": {"name": "r²SCAN by independent particles, moved to HSE06's gap, without excitons, local fields, phonons or spin–orbit coupling", "program": "dft", "known_error": "In our tests on 54 crystals with direct gaps over 1.2 eV, it missed the refractive index measured below the gap by 3% on average, while Abbe numbers were about a quarter too high, and absorption near the edge was often only half the measured."}, "notes": ["The remaining notes are on the crystal's structure and ground state.", "The gap in r²SCAN is typically 20 to 30% too narrow, by our tests."], "structure": {"cell": {"a": 7.221, "b": 4.996, "c": 10.088, "beta": 90.29}, "sites": [["Na", "4e", 0.0009, 0.2096, 0.3906], ["Na", "4e", 0.2606, 0.6844, 0.3627], ["Be", "4e", 0.4995, 0.6566, 0.0871], ["Ge", "4e", 0.279, 0.1557, 0.1601], ["O", "4e", 0.0517, 0.2379, 0.1222], ["O", "4e", 0.3123, 0.6882, 0.6269], ["O", "4e", 0.3142, 0.218, 0.3306], ["O", "4e", 0.4545, 0.171, 0.5747]], "relaxed_in": "r²SCAN", "starting_structure": "a calculated one from the Materials Project"}, "values": {"refractive_index_at_long_wavelengths": 1.62, "electronic_permittivity": 2.63, "refractive_index_at_589_nm": 1.64, "refractive_index_at_589_nm_by_polarisation": {"at 26° from c": 1.63, "along b": 1.64, "at 26° from a": 1.65}, "birefringence_at_long_wavelengths": 0.012, "birefringence_at_589_nm": 0.012, "abbe_number": 55, "onset_of_direct_absorption_at_1_per_μm_eV": 5.79, "onset_above_band_gap_eV": 0.05, "onset_of_direct_absorption_at_10_per_μm_eV": 6.54, "direct_absorption_at_589_nm_per_μm": 0, "efficiency_of_an_ideal_solar_cell_0.5_μm_thick_by_direct_absorption_percent": 0.0}, "ground_state": {"method": "r²SCAN", "program": "dft", "energy_above_hull_meV_per_atom": 0, "magnetic_order": "none"}, "notes_on_the_results": {"notes": ["Every transition is moved up by 1.11 eV, which makes the least direct gap 5.76 eV, as in HSE06. The band gap in HSE06 is 5.74 eV, and without phonons nothing is absorbed between the two.", "The transition across r²SCAN's least direct gap, at Γ, is allowed: its Kane energy 2|p|²/m is 2.71 eV, as a mean over polarisations. That is summed over the 2 transitions within about 0.03 eV of the lowest.", "Some polarisation reaches 1 per μm at 5.78 eV, and at 6.27 eV all of them do, a spread of 0.50 eV. The first polarisation lies along b and the last at 12° from a, 90° apart.", "Up to 13 eV, the mean ε₂, smoothed, has peaks of 2.0 at 8.5 eV and 2.7 at 11.9 eV.", "The onsets share the error of HSE06's gap. In our tests on crystals other than halides to which it gave 4 to 6 eV, HSE06 missed 14 measured band gaps by 0.4 eV on average, nearly always too narrow, and 28 edges of absorption by as much, either way."]}, "run_times": {"this_property": ["HSE06 single point with band energies (32 atoms, 18 k-points, bands at 6 k-points): 23 s on 16 vCPUs (AMD EPYC).", "r²SCAN single point with independent-particle optics, 2 runs (32 atoms, 48 k-points): 13 s (1 k-point for the optics, 56 empty bands) and 2.9 min (84 empty bands) on 16 vCPUs (AMD EPYC).", "Together these used 55 vCPU-minutes."]}}